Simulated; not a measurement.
{"formula": "CaLaCuTeS2", "space_group": "Cmcm", "property": "Bader charges", "method": {"name": "r²SCAN+rVV10, with Bader's analysis of the density", "program": "our DFT code", "known_error": "In our tests on over 100 crystals, our DFT code's and VASP's mean charges of an element differed by 0.01 e in the median, and by about 0.3 e at most, in perchlorates, where our DFT code's match a calculation with all the electrons."}, "notes": ["A Bader charge is not an oxidation state: in a salt it's usually smaller, and in an alloy it also counts how the atoms share the space.", "Our own script averages the atoms' charges, and gives any maximum of the density on a bond between two like atoms of a non-metal or metalloid to those atoms.", "The values leave out spin–orbit coupling.", "The remaining notes are on the crystal's structure and ground state.", "r²SCAN+rVV10 puts Cu's and Ag's filled d levels too high, so such a compound's gap is typically 0.6 to 1.1 eV too narrow, and can close."], "values": {"mean_charges_e": {"Ca": 1.53, "La": 1.83, "Cu": 0.24, "Te": -1.06, "S": -1.27}, "mean_basin_volumes_Å3": {"Ca": 14.8, "La": 21.5, "Cu": 14.6, "Te": 41.2, "S": 32.3}}, "structure": {"cell": {"a": 4.044, "b": 13.426, "c": 11.54}, "sites": [["Ca", "4c", 0, 0.2093, 0.25], ["La", "4a", 0, 0, 0], ["Cu", "4c", 0, 0.519, 0.25], ["Te", "4c", 0, 0.8939, 0.25], ["S", "8f", 0, 0.3719, 0.5949]], "relaxed_in": "r²SCAN+rVV10", "starting_structure": "a calculated one from the Open Quantum Materials Database"}, "ground_state": {"method": "r²SCAN+rVV10", "program": "our DFT code", "energy_above_hull_meV_per_atom": 125, "magnetic_order": "none"}, "run_times": {"this_property": ["Our DFT code, r²SCAN+rVV10 single point with Bader charges (12 atoms, 144 k-points): 38 s on 4 vCPUs (AMD EPYC)."]}}